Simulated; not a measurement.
{"formula": "SrAuGa4", "space_group": "Cmcm", "property": "Mössbauer parameters", "of": {"nucleus": "197Au"}, "method": {"name": "r²SCAN", "program": "dft", "known_error": "Those of linear gold(I) were 11 to 38% too small, and those of square-planar gold(III) up to 1.9 mm/s off, most of all where the measured one is near zero."}, "notes": ["Spin–orbit coupling is left out, which can move the gradients at and beside Au. In our tests it moved some heavy elements' by next to nothing, and Bi's in Bi₂Se₃ by over half.", "The line was fitted to shifts from −1.47 to +2.45 mm/s, so one outside that range may be further off."], "structure": {"cell": {"a": 4.443, "b": 15.958, "c": 6.882}, "sites": [["Sr", "4c", 0, 0.3743, 0.25], ["Au", "4c", 0, 0.7208, 0.25], ["Ga", "4a", 0, 0, 0], ["Ga", "4c", 0, 0.561, 0.25], ["Ga", "8f", 0, 0.1739, 0.0544]], "relaxed_in": "r²SCAN", "starting_structure": "a calculated one from the Alexandria database"}, "values": {"sites": {"Au": {"isomer_shift_mm_per_s": null, "quadrupole_splitting_mm_per_s": 0.34, "Vzz_1e21_V_per_m2": 3.17, "asymmetry": 0.15, "Vzz_axis": "along c"}}}, "ground_state": {"method": "r²SCAN", "program": "dft", "energy_above_hull_meV_per_atom": 112, "magnetic_order": "none"}, "notes_on_the_results": {"notes": ["The parameters are for atoms at rest. Velocities are for the γ ray of 77.3 keV. The splitting has the sign of eQVzz, for the ground level's tabulated quadrupole moment Q of +547 mb (Stone, IAEA, INDC(NDS)-0833, 2021).", "At Au the isomer shift comes out as +3.84 mm/s.", "At Au, a coarser mesh of k-points changes the quadrupole splitting by 0.03 mm/s.", "By Löwdin's projections in the DFT code, Au's d orbitals hold 9.50 electrons, and dxy + dx²−y² − (dxz + dyz)/2 − dz² is −0.03, with z along the axis of Vzz. These counts move charge from anions to cations, so they compare only between sites with like neighbours, and to about 0.03 electron. A positive imbalance makes Vzz more positive, but uneven p orbitals, which aren't counted, often outweigh it.", "The isomer shift is against a source in Pt, from the density at the nucleus by a straight line that is fitted to the measured shifts of 12 sites. It misses those by nearly a fifth of their range, so the shift isn't given as a value."]}, "run_times": {"this_property": ["r²SCAN single point with electric field gradients (12 atoms, 756 k-points): 86 s on 4 vCPUs (Intel Xeon).", "r²SCAN single point with electric field gradients on a coarser k-mesh as a check (12 atoms, 384 k-points): 26 s on 4 vCPUs (Intel Xeon).", "r²SCAN single point (12 atoms, 384 k-points): 12 s on 16 vCPUs (AMD EPYC).", "Together these used 11 vCPU-minutes."]}}